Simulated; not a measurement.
{"what": "The passage of one Li atom through monolayer 1H-MoTe₂ with two Te vacancies, one in each face and as close as they can be.", "series": ["Metals through monolayer 1H-MoTe₂ with two Te vacancies, one in each face and as close as they can be (the metal changes)", "Li through openings in monolayer 1H-MoTe₂ (the opening changes)", "Li through sheets with two chalcogen vacancies, one in each face and as close as they can be (the sheet changes)"], "method": "Plane-wave PAW DFT in our DFT code, with a smooth cutoff about 450 eV, Gaussian smearing of 0.01 eV, a dipole correction and a search for lower electronic states at each minimum and top. Structures, and every value that names no other method, are from r²SCAN+rVV10 on Γ alone, at its own lattice constant. The values of HSE06+rVV10, rev-vdW-DF2, RPBE are single points at those structures, and not their own minima or saddles. HSE06's rVV10 has our DFT code's own fitted damping. RPBE has no dispersion. Each value under energies includes the change that r²SCAN+rVV10 gave on a Γ-centred 3×3 k-mesh. The periodic cell is neutral, with one guest, and the sheet free-standing, with no substrate, metal film or field. Energies are static, with no zero-point or thermal terms, and with collinear spin and no spin–orbit coupling.", "search": "The learned potential PET-MAD-S 1.6 proposed the structures: it dropped the atom on up to ten spots of each face (or of one, where they're alike) and put it at 16 random places in the sheet, all within 2.6 Å of the defect's middle, and relaxed 14 ways through, of which 3 had their minima relaxed in DFT. The minima and tops given here were then relaxed in r²SCAN+rVV10, with every atom free and the cell fixed, the tops by a climbing elastic band. The atom was also dropped into the widest channel in r²SCAN+rVV10 itself. The path is the lowest over all those hops, which may be joined through copies by symmetry. Hops that looked far lower than the highest weren't climbed. No path was tried on which the atom stays behind in place of one of the sheet's, so a lower route may exist.", "lab_check": "The barriers are unchecked, as we found no measured one for a metal's passage through a known opening. Against related measurements, mostly on supported sheets or bulk crystals, r²SCAN+rVV10 missed two of our marks. Taking a top under the free atom's energy plus 0.3 eV as passable, it gave 4 of 5 reported outcomes (3 of them inferred with DFT's help), but not the only one that was blocked, Au at bilayer silica. For K on graphene it gave a binding 46% (0.46 eV) stronger, and a height just over 7% lower, than those on graphite, against marks of 25% and 7%. It met our marks on 6 bond lengths in graphene's holes (1.2% off on average; 4 are EXAFS fits of N-doped carbon powders) and on adatoms' sites and magnetism (5 of 6 right, but not Co's site).", "known_errors": "The search can miss a lower path or minimum. A second one, with other random starts and twice the effort, moved 5 of 58 random cases' barriers by over 0.1 eV: one down by 0.4 eV (53%), and four up by 8 to 14%. Another learned potential led DFT to a barrier over 0.1 eV lower in 2 of 27 (by 4 to 5%), and to such a deeper minimum in 1 of 28 (by 7% of its binding). Cells about twice as large moved 10 barriers by 0.05 eV on average (1.5% of their mean, but 45% of the smallest), and their binding energies by up to 7%, though the cases that depend most on the k-mesh weren't among them. In 4 cases VASP, on the same structures, differed by up to 0.02 eV in the barrier (at most 8%) and up to 0.13 eV in the binding energy (29% of that one).", "definitions": "A minimum counts if the guest has pulled none of the sheet's atoms from its place and lies within 3.4 Å of the defect's axis, or else only where no other was found. A landing is the lowest such one that an atom dropped from that side relaxed into, which can lie within the sheet, or at which the proposed paths stopped at over 2.3 Å from the middle on that side, if the way from there has the same top. A barrier is the path's top over that landing, so it leaves out the energy to get away again afterwards. The binding energy is the free atom's and the empty sheet's, less that of the deepest minimum that counts, which needn't lie on the path. A height is over the sheet's middle plane, as that lies about the atom. The solid metal is bcc Li.", "empty_sheet": {"cell": "Mo21Te40", "unstrained_lattice_constant_A": 3.54, "faces_are_alike": true, "widest_straight_channel_radius_to_the_nuclei_A": 1.87, "cell_moment_muB": {"r²SCAN+rVV10": 0.0, "HSE06+rVV10": 0.0, "rev-vdW-DF2": 0.0, "RPBE": 0.0}, "highest_filled_and_lowest_empty_level_from_the_upper_vacuum_eV": {"r²SCAN+rVV10": [-5.1, -4.03], "HSE06+rVV10": [-5.35, -3.89]}, "about": "This is the lowest form that was found from starts near the plain cut. One whose atoms have hopped to other sites could be lower.", "largest_move_as_the_opening_relaxed_A": 0.45}, "free_atom_moment_muB": {"r²SCAN+rVV10": 1.0, "HSE06+rVV10": 1.0, "rev-vdW-DF2": 1.0, "RPBE": 1.0}, "energies": {"barrier_from_above_eV": {"r²SCAN+rVV10": 1.56, "HSE06+rVV10": 1.39, "rev-vdW-DF2": 1.63, "RPBE": 1.55}, "binding_energy_eV": {"r²SCAN+rVV10": 2.35, "HSE06+rVV10": 2.54, "rev-vdW-DF2": 2.16, "RPBE": 1.93}, "top_over_the_free_atom_eV": {"r²SCAN+rVV10": -0.79, "HSE06+rVV10": -1.16, "rev-vdW-DF2": -0.52, "RPBE": -0.39}, "deepest_minimum_over_the_solid_metal_eV": {"r²SCAN+rVV10": -0.73}, "top_over_the_solid_metal_eV": {"r²SCAN+rVV10": 0.83}, "deepest_minimum_over_an_adatom_on_the_perfect_sheet_eV": {"r²SCAN+rVV10": -0.86, "HSE06+rVV10": -0.94, "rev-vdW-DF2": -0.83, "RPBE": -0.91}, "top_over_an_adatom_on_the_perfect_sheet_eV": {"r²SCAN+rVV10": 0.7, "HSE06+rVV10": 0.44, "rev-vdW-DF2": 0.8, "RPBE": 0.64}}, "agreement": {"barrier_from_above": "The 4 functionals span 0.24 eV (15% of r²SCAN+rVV10's value), and agree on the sign.", "binding_energy": "The 4 functionals span 0.61 eV (26% of r²SCAN+rVV10's value), and agree on the sign.", "top_over_the_free_atom": "The 4 functionals span 0.77 eV (97% of r²SCAN+rVV10's value), and agree on the sign."}, "rates": {"about": "log₁₀ of the passages a second of an atom at the upper landing, by Arrhenius's law with an assumed, and not calculated, attempt frequency of 10¹³ per second. It leaves out getting away on the far side, and the atom's leaving by easier ways.", "at_100_C": {"r²SCAN+rVV10": -8.1, "HSE06+rVV10": -5.8, "rev-vdW-DF2": -9.0, "RPBE": -7.9, "spread_in_decades": 3.2}, "at_400_C": {"r²SCAN+rVV10": 1.3, "HSE06+rVV10": 2.6, "rev-vdW-DF2": 0.8, "RPBE": 1.4, "spread_in_decades": 1.8}}, "landing_from_above": {"height_A": 2.48, "nearest_neighbours_A": {"Mo": [2.95, 2.98, 2.99]}, "guest_hirshfeld_moment_muB": 0.01, "guest_bader_charge_e": 0.91, "largest_move_of_a_sheet_atom_A": 0.16, "cell_moment_muB": {"r²SCAN+rVV10": 1.0, "HSE06+rVV10": 1.0, "rev-vdW-DF2": 1.0, "RPBE": 1.0}, "highest_filled_and_lowest_empty_level_from_the_upper_vacuum_eV": {"r²SCAN+rVV10": [-4.46, -3.86], "HSE06+rVV10": [-4.85, -3.75]}}, "top_of_the_path": {"height_A": 1.87, "nearest_neighbours_A": {"Mo": [2.96, 2.98, 3.01]}, "guest_hirshfeld_moment_muB": 0.03, "guest_bader_charge_e": 0.89, "sheet_bonds_opened": ["Mo–Mo from 2.76 to 4.49 Å", "Mo–Mo from 2.76 to 4.46 Å"], "sheet_bonds_made": ["Mo–Mo from 3.86 to 2.79 Å"], "largest_move_of_a_sheet_atom_A": 1.46, "cell_moment_muB": {"r²SCAN+rVV10": 1.0, "HSE06+rVV10": 3.0, "rev-vdW-DF2": 1.0, "RPBE": 1.0}, "highest_filled_and_lowest_empty_level_from_the_upper_vacuum_eV": {"r²SCAN+rVV10": [-4.88, -4.66], "HSE06+rVV10": [-5.16, -4.59]}, "energy_of_bending_the_sheet_alone_eV": 2.31}, "path": {"about": "From above to below, in r²SCAN+rVV10, without the finer mesh. Energies count from the landing from above, and the images' include the smearing's entropy.", "steps": [{"minimum_eV": 0.0, "height_A": 2.48, "nearest_neighbours_A": {"Mo": [2.95, 2.98, 2.99]}}, {"hop": "climbed", "top_eV": 1.44, "images_height_A": [2.48, 2.33, 2.08, 1.87, 1.52], "images_eV": [0.0, 0.17, 0.82, 1.44, 0.82], "images_cell_moment_muB": [1.0, 1.0, 3.0, 1.0, 1.0]}, {"minimum_eV": 0.82, "height_A": 1.52, "nearest_neighbours_A": {"Te": [2.93, 3.02], "Mo": [2.93, 2.97]}}, {"hop": "climbed", "top_eV": 0.96, "images_height_A": [1.52, 0.87, 0.3, -0.5, -1.06, -1.52], "images_eV": [0.82, 0.92, 0.95, 0.96, 0.89, 0.82], "images_cell_moment_muB": [1.0, 1.0, 1.0, 1.0, 1.0, 1.0]}, {"minimum_eV": 0.82, "height_A": -1.52, "nearest_neighbours_A": {"Te": [2.93, 3.02], "Mo": [2.93, 2.97]}}, {"hop": "a copy of another by symmetry", "top_eV": 1.44, "images_height_A": [-1.52, -1.87, -2.08, -2.33, -2.48], "images_eV": [0.82, 1.44, 0.82, 0.17, 0.0], "images_cell_moment_muB": [1.0, 1.0, 3.0, 1.0, 1.0]}, {"minimum_eV": 0.0, "height_A": -2.48, "nearest_neighbours_A": {"Mo": [2.95, 2.98, 2.99]}}], "crosses_this_far_from_the_axis_A": 1.3, "higher_paths_tops_eV": [1.72, 2.01]}, "structures": {"about": "Cartesian positions in Å, from r²SCAN+rVV10, of the guest and of 24 of the sheet's atoms about its way.", "cell": [[15.928, 3.065, 0.0], [-10.619, 12.261, 0.0], [0.0, 0.0, 18.0]], "empty": ["Mo -1.38 0.81 0.00", "Mo -3.51 4.02 0.00", "Te -1.70 2.90 1.77", "Te -1.70 2.90 -1.77", "Mo 3.48 -2.01 0.00", "Mo 1.39 0.79 0.00", "Te 3.36 0.02 1.77", "Te 3.36 0.02 -1.77", "Mo 0.00 4.02 0.00", "Te 1.70 2.88 1.77", "Te 1.70 2.88 -1.77", "Mo 5.24 1.03 0.00", "Mo 3.51 4.01 0.00", "Mo -1.73 -5.05 0.00", "Mo -3.48 -2.01 0.00", "Te -1.66 -2.92 1.77", "Te -1.66 -2.92 -1.77", "Mo -5.23 1.04 0.00", "Te -3.35 0.03 1.77", "Te -3.35 0.03 -1.77", "Mo 1.72 -5.05 0.00", "Mo -0.01 -1.60 0.00", "Te 1.65 -2.91 1.77", "Te 1.65 -2.91 -1.77"], "landing_from_above": ["Li -0.01 0.08 2.48", "Mo -1.52 0.74 -0.01", "Mo -3.52 4.01 0.00", "Te -1.70 2.88 1.74", "Te -1.71 2.89 -1.76", "Mo 3.54 -2.02 0.00", "Mo 1.52 0.72 -0.01", "Te 3.44 -0.01 1.79", "Te 3.45 0.00 -1.80", "Mo 0.01 4.04 0.00", "Te 1.71 2.87 1.74", "Te 1.71 2.88 -1.75", "Mo 5.27 1.03 0.00", "Mo 3.53 4.01 0.00", "Mo -1.73 -5.02 0.01", "Mo -3.53 -2.02 0.00", "Te -1.68 -2.89 1.77", "Te -1.68 -2.89 -1.77", "Mo -5.27 1.04 0.00", "Te -3.43 0.01 1.78", "Te -3.44 0.01 -1.79", "Mo 1.71 -5.02 0.01", "Mo 0.00 -1.54 0.01", "Te 1.67 -2.89 1.77", "Te 1.67 -2.89 -1.76"], "top_of_the_path": ["Li -0.66 0.32 1.89", "Mo -2.68 1.46 0.05", "Mo -3.41 4.30 -0.01", "Te -1.76 3.19 1.93", "Te -1.78 3.14 -1.89", "Mo 3.60 -2.09 0.00", "Mo 1.69 0.44 0.01", "Te 3.52 -0.10 1.85", "Te 3.50 -0.10 -1.86", "Mo -0.06 4.01 0.00", "Te 1.64 2.74 1.73", "Te 1.64 2.74 -1.71", "Mo 5.28 0.96 -0.01", "Mo 3.45 3.97 0.01", "Mo -1.71 -4.97 0.01", "Mo -3.50 -1.88 0.01", "Te -1.55 -2.78 1.73", "Te -1.54 -2.77 -1.70", "Mo -5.39 0.79 0.00", "Te -3.69 -0.08 2.01", "Te -3.63 -0.04 -1.96", "Mo 1.81 -5.08 0.00", "Mo 0.47 -1.71 0.02", "Te 1.86 -3.04 1.85", "Te 1.84 -3.02 -1.85"]}, "run_times": ["relaxation with r²SCAN+rVV10 in our DFT code (3 atoms): 9 s on 8 vCPUs (AMD EPYC).", "starting structures, relaxed by the learned potential PET-MAD-S 1.6 (61 atoms): 36 s on 4 vCPUs (AMD EPYC).", "r²SCAN+rVV10 relaxations in our DFT code, with searches for lower electronic states, 21 runs (61 to 62 atoms): 117 to 1,005 s each on 16 vCPUs (AMD EPYC, AMD EPYC 9755, Intel Xeon).", "a search for resting places and paths, by the learned potential PET-MAD-S 1.6 (62 atoms): 571 s on 8 vCPUs (Intel Xeon).", "r²SCAN+rVV10 climbing elastic band in our DFT code, with a search for lower electronic states at its top, 5 runs (62 atoms): 1,636 to 10,684 s each on 16 vCPUs (AMD EPYC 9755, Intel Xeon).", "single points in our DFT code, with searches for lower electronic states, by r²SCAN+rVV10, rev-vdW-DF2, RPBE, 4 runs (1 to 62 atoms): 48 to 1,054 s each on 16 vCPUs (AMD EPYC).", "HSE06+rVV10 single point in our DFT code, started from r²SCAN+rVV10's, with searches for lower electronic states, 2 runs (62 atoms): 1,604 to 7,366 s each on 16 vCPUs (AMD EPYC, Intel Xeon).", "single points in our DFT code, with searches for lower electronic states, by r²SCAN+rVV10 (61 atoms): 929 s on 16 vCPUs (Intel Xeon).", "HSE06+rVV10 single point in our DFT code, started from r²SCAN+rVV10's, with searches for lower electronic states, 2 runs (1 to 61 atoms): 12 to 58 s each on one H200.", "r²SCAN+rVV10 relaxation of the solid metal in our DFT code (1 atoms): 15 s on 8 vCPUs (AMD EPYC)."]}